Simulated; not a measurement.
{"series": "CCHCH2CCCH2CH2CHO* + O* → CCHCH2CCCH2CH2CO* + OH*, on the clean faces of conductors", "what_changes": "the face", "about": "These values are gathered from the members' own records, and the series may have further members that aren't given here. A pair of members is compared in the methods that have both. The methods disagree on it if two put it in opposite orders, each by more than any stated margin, and it's otherwise too close to tell if one is within that margin. Signs are counted likewise. A percentage is null where the mean size is within the margin. Agreement between methods doesn't show that they're right.", "quantities": [{"quantity": "the reaction's energy, in eV", "methods_and_checks": ["Plane-wave PAW DFT. rev-vdW-DF2 made the structures and vibrations, from starts that learned potentials proposed, and r²SCAN+rVV10, optB88-vdW and RPBE are single points on those structures. optB88-vdW is close kin to rev-vdW-DF2, so their agreement shows little, and RPBE has no dispersion, so it binds large fragments too weakly. A star marks what is adsorbed. Each fragment is alone in its cell on a clean face, where a film that grows is crowded and rough. Energies are electronic, with no zero-point energy unless they say so. Against 9 binding energies of H, O and small molecules on Ru, Rh and Ir, derived from measurements, the mean absolute error was 0.33 eV (29% of the mean size) in rev-vdW-DF2, 0.49 (43%) in r²SCAN+rVV10, 0.33 (29%) in optB88-vdW and 0.29 (25%) in RPBE. In rev-vdW-DF2, all of them were too strong. RPBE's error is mostly that of NH₃ and two alkanes, which it binds too weakly or not at all. In rev-vdW-DF2, 7 differences between them of over 0.2 eV (0.61 on average) were 25% off, and 100% had the right sign. So rev-vdW-DF2 missed our pass mark (0.2 eV and 25%, with differences under 50% off and 85% right in sign). Trends between faces are barely tested. No measured case had a halogen, a precursor or a large ligand, or was on Mo or a compound."], "members": [{"member": "Ir(211)", "rev-vdW-DF2": -0.22, "r²SCAN+rVV10": -0.31, "optB88-vdW": -0.21, "RPBE": -0.53}, {"member": "Ru(0001)", "rev-vdW-DF2": 0.25, "r²SCAN+rVV10": 0.26, "optB88-vdW": 0.25, "RPBE": 0.08}], "agreement": {"margin": 0.05, "all methods but RPBE": {"on_each_member's_sign": {"agree": 2, "disagree": 0}, "on_each_pair's_order": {"agree": 1, "disagree": 0}}, "all methods": {"on_each_member's_sign": {"agree": 2, "disagree": 0}, "on_each_pair's_order": {"agree": 1, "disagree": 0}}, "r²SCAN+rVV10 against rev-vdW-DF2": {"on_each_member's_sign": {"agree": 2, "disagree": 0}, "on_each_pair's_order": {"agree": 1, "disagree": 0}, "mean_difference": -0.04, "mean_absolute_difference_as_percent_of_the_mean_size": 21.3, "mean_absolute_difference_in_changes_between_members_as_percent_of_their_mean_size": 21.3}, "optB88-vdW against rev-vdW-DF2": {"on_each_member's_sign": {"agree": 2, "disagree": 0}, "on_each_pair's_order": {"agree": 1, "disagree": 0}, "mean_difference": 0.005, "mean_absolute_difference_as_percent_of_the_mean_size": 2.1, "mean_absolute_difference_in_changes_between_members_as_percent_of_their_mean_size": 2.1}, "RPBE against rev-vdW-DF2": {"on_each_member's_sign": {"agree": 2, "disagree": 0}, "on_each_pair's_order": {"agree": 1, "disagree": 0}, "mean_difference": -0.24, "mean_absolute_difference_as_percent_of_the_mean_size": 102.1, "mean_absolute_difference_in_changes_between_members_as_percent_of_their_mean_size": 29.8}}}, {"quantity": "the barrier, as the rise from the reactants to the highest of them, the top and the products, in eV", "methods_and_checks": ["Plane-wave PAW DFT. rev-vdW-DF2 made the structures and vibrations, from starts that learned potentials proposed, and r²SCAN+rVV10, optB88-vdW and RPBE are single points on those structures. optB88-vdW is close kin to rev-vdW-DF2, so their agreement shows little, and RPBE has no dispersion, so it binds large fragments too weakly. A star marks what is adsorbed. Each fragment is alone in its cell on a clean face, where a film that grows is crowded and rough. Energies are electronic, with no zero-point energy unless they say so. Against 15 barriers of small molecules on Ru, Rh, Ir and NiAl, derived from measurements (three are those of functionals that match molecular beams, one of them RPBE), the mean absolute error was 0.41 eV (46% of the mean size) in rev-vdW-DF2, 0.50 (55%) in r²SCAN+rVV10, 0.35 (39%) in optB88-vdW and 0.16 (18%) in RPBE. On average rev-vdW-DF2 put the 7 from the gas 0.56 eV (77%) too low, the 5 splittings on the surface 0.29 eV (31%) too low and the 3 recombinations 0.28 eV (22%) too high. In rev-vdW-DF2, 29 differences between them of over 0.2 eV (0.87 on average) were 58% off, and 86% had the right sign. So rev-vdW-DF2 missed our pass mark (0.2 eV and 25%, with differences under 50% off and 85% right in sign). RPBE met it. Trends between faces are barely tested. No measured case had a halogen, a precursor or a large ligand, or was on Mo or a silicide."], "members": [{"member": "Ir(211)", "rev-vdW-DF2": 1.75, "r²SCAN+rVV10": 1.88, "optB88-vdW": 1.78, "RPBE": 1.58}, {"member": "Ru(0001)", "rev-vdW-DF2": 1.64, "r²SCAN+rVV10": 1.78, "optB88-vdW": 1.71, "RPBE": 1.56}], "agreement": {"margin": 0.05, "all methods but RPBE": {"on_each_member's_sign": {"agree": 2, "disagree": 0}, "on_each_pair's_order": {"agree": 1, "disagree": 0}}, "all methods": {"on_each_member's_sign": {"agree": 2, "disagree": 0}, "on_each_pair's_order": {"agree": 0, "disagree": 0, "too_close_to_tell": 1}}, "r²SCAN+rVV10 against rev-vdW-DF2": {"on_each_member's_sign": {"agree": 2, "disagree": 0}, "on_each_pair's_order": {"agree": 1, "disagree": 0}, "mean_difference": 0.135, "mean_absolute_difference_as_percent_of_the_mean_size": 8.0, "mean_absolute_difference_in_changes_between_members_as_percent_of_their_mean_size": 9.1}, "optB88-vdW against rev-vdW-DF2": {"on_each_member's_sign": {"agree": 2, "disagree": 0}, "on_each_pair's_order": {"agree": 1, "disagree": 0}, "mean_difference": 0.05, "mean_absolute_difference_as_percent_of_the_mean_size": 2.9, "mean_absolute_difference_in_changes_between_members_as_percent_of_their_mean_size": 36.4}, "RPBE against rev-vdW-DF2": {"on_each_member's_sign": {"agree": 2, "disagree": 0}, "on_each_pair's_order": {"agree": 0, "disagree": 0, "too_close_to_tell": 1}, "mean_difference": -0.125, "mean_absolute_difference_as_percent_of_the_mean_size": 7.4, "mean_absolute_difference_in_changes_between_members_as_percent_of_their_mean_size": 81.8}}}]}